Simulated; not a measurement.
{"formula": "Cs2MnTiSe4", "space_group": "Fddd", "property": "lattice thermal conductivity", "of": {"temperature_K": 600}, "method": {"name": "the phonons' Boltzmann equation with three-phonon, four-phonon and isotope scattering but none by spins, and wave-like tunnelling between branches, on forces from r²SCAN+rVV10", "program": "The DFT code, phono3py 4.13 and FourPhonon 1.3, with our own scripts for the force constants", "known_error": "In our tests near 300 K, some in PBEsol, crystals that were too anharmonic for this method or had imaginary modes came out at 0.3 to 4 times the measured value."}, "notes": ["The crystal is taken as perfectly ordered, and any mixing of its elements on one kind of site, as in a solid solution, would usually lower the conductivity, and greatly if their masses differ widely.", "The forces are those of the antiferromagnetic state that was calculated, at 0 K. Heat that the spins carry is left out, and so is their scattering of phonons. That scattering would lower the lattice's part, above all where the spins are disordered. In our test at 300 K, MnF₂, MnO and MnTe, and NiO and Fe₂O₃ with a U, came out at 0.7 to 1.4 times their measured conductivities, but Cr₂O₃ at 3.4 times.", "Wavevectors q are in the reciprocal axes of the conventional cell.", "The remaining notes are on the crystal's structure and ground state.", "Without a U, the gap in r²SCAN+rVV10 of a compound with moments on an open d shell can be several times too narrow.", "r²SCAN+rVV10 can choose the wrong magnetic order, or give one to a crystal that really has none."], "caution": "Some of these results are doubtful; see the notes after them.", "values": {"conductivity_W_per_m_K": null}, "structure": {"origin_choice": 2, "cell": {"a": 6.081, "b": 14.153, "c": 25.186}, "sites": [["Cs", "16g", 0.125, 0.125, 0.3017], ["Mn", "8a", 0.125, 0.125, 0.125], ["Ti", "8b", 0.125, 0.125, 0.625], ["Se", "32h", 0.1117, 0.278, 0.8218]], "relaxed_in": "r²SCAN+rVV10", "starting_structure": "a guess, made by putting other elements into another crystal's structure, and relaxing or resizing it with learned potentials"}, "ground_state": {"method": "r²SCAN+rVV10", "program": "dft", "energy_above_hull_meV_per_atom": 5, "magnetic_order": "antiferromagnetic"}, "notes_on_the_results": {"notes": ["The conductivity isn't settled, since at 600 K the calculated widths of its phonons are on average 9.2% of their frequencies, and we trust this perturbation theory only up to 8%. Without four-phonon scattering, whose calculated rates are unsure once they are so high, the mean width would be 4.8%. The fitted force constants give no imaginary phonon.", "The solution itself came to 0.36 W/(m K), as a mean over directions. That and the figures below may be far off, and count as no values. In our tests, crystals that were too anharmonic mostly came out at 0.4 to 0.9 times their measured conductivities, but CuI at 4 times. The force constants were fitted to the forces in 86 randomly displaced supercells, with Born charges found by perturbation theory with PBEsol+U, on the crystal as relaxed in that, with a U of 3.9 eV on Mn.", "By direction, the solution came to 0.66 W/(m K) along a, 0.24 along b and 0.18 along c.", "The heat capacity is 1.21 MJ/(m³ K). In displacements as large as classical thermal motion's, the cubic forces are 29% of the harmonic ones. The strongest bonds set that figure, which says little of a loosely held atom. Over all the modes, most of which carry little heat, the phonons' widths are on average 9.2% of their frequencies, and would be 4.8% without four-phonon scattering. Four-phonon collisions make 25% of the scattering of those that carry the heat.", "Half of the heat is carried by phonons below 33 cm⁻¹, and nine tenths below 137, in a spectrum that reaches 372 and whose widest gap runs from 262 to 334. Half is carried by free paths of over 2.1 nm, in modes that hold 3.3% of the heat capacity. Half is carried by phonons that are faster than 1.5 km/s, and half by those that live longer than 1.6 ps. These medians follow whichever modes still carry the heat, so more scattering can raise them. Those figures are of the mean over directions. In the worst one, half of the heat is carried by modes that hold 0.32% of the heat capacity, and the carriers' velocities have a median component that way of 0.88 km/s, and their lifetimes a median of 3.0 ps. In the best, those are 3.1%, 1.6 km/s and 1.1 ps.", "By frequency, in steps of 25 cm⁻¹ from zero, the shares of the heat are 35, 24, 7, 10, 6, 10, 2, 0, 1 and 3%, with 2% above 250. By branch, counted from the lowest at each wavevector, the first 6 carry 15, 13, 13, 9, 4 and 1%, and the other 42 together 45%.", "These are the 8 modes with the largest shares of the heat on this mesh of 540 wavevectors, each with its number of equivalent wavevectors, its frequency, speed and lifetime, and their joint share: branch 3 at q = (0, 1/5, 0), ×2, 10 cm⁻¹, 2.2 km/s, 30 ps, 2.9%; branch 4 at q = (1/9, 1/5, 1/3), ×8, 26 cm⁻¹, 2.8 km/s, 2.9 ps, 1.6%; branch 3 at q = (1/9, 0, 0), ×2, 22 cm⁻¹, 3.4 km/s, 5.1 ps, 1.6%; branch 3 at q = (1/9, 0, 1/3), ×4, 22 cm⁻¹, 2.8 km/s, 4.6 ps, 1.5%; branch 4 at q = (1/9, 1/5, 0), ×4, 25 cm⁻¹, 3.1 km/s, 3.3 ps, 1.4%; branch 2 at q = (1/9, 1/5, 1/3), ×8, 14 cm⁻¹, 1.6 km/s, 7.0 ps, 1.3%; branch 3 at q = (0, 0, 1/3), ×2, 11 cm⁻¹, 2.5 km/s, 12 ps, 1.3%; branch 1 at q = (1/9, 0, 1/3), ×4, 11 cm⁻¹, 2.0 km/s, 5.9 ps, 1.0%. The modes nearest Γ also stand for the longer waves that the mesh misses, so their shares, and those of the lowest frequencies, depend on the mesh. The four-phonon rates are sampled at random, so the lifetime and share of a mode that is scattered mostly that way can be far off.", "It would be 26% higher without four-phonon scattering, the same with one isotope of each element, and the same by relaxation times. Tunnelling between modes gives 36% of it, or 0.13 W/(m K), which is left out of the shares of the heat above. Our own correction for the longest sound waves, which phono3py's mesh samples poorly, gives 5% of the conductivity. In grains of 100 nm, whose walls scatter every phonon, it is 0.35 W/(m K), or 97% as much. That includes 0.13 W/(m K) of tunnelling, which was calculated again with the walls' scattering added to the modes' widths. Of the heat in those grains, tunnelling aside, half is carried below 35 cm⁻¹ and nine tenths below 137, and the lowest three branches carry 38%. With tunnelling, the conductivity within such a grain is 0.64 W/(m K) along a, 0.23 along b and 0.17 along c. Tunnelling isn't calculated again for the mean values without four-phonon scattering and with one isotope of each element, but is held at 0.13 W/(m K).", "By the fitted force constants, the lowest optical mode at Γ is 16 cm⁻¹, moving the atoms mostly along a, with 54% of its kinetic energy on Se and 32% on Cs; and the lowest mode of the waves that double the cell, at the zone-boundary point q = (0, 0, 1), is 5 cm⁻¹, with 51% of its kinetic energy on Se and 33% on Cs. Under 40 cm⁻¹ the fit can be off by tens of cm⁻¹, and can hide a weak instability. A mode can be low because its atoms are heavy, so these shares needn't show which atom is held most loosely.", "At 600 K its phonons are strongly damped. Heat then also shifts their frequencies, which is left out, and can change the value by a third or more.", "In its harmonic spectrum, by frozen waves, a mode at Γ or on the zone's boundary is too soft, beside the calculation's noise, to be sure of its frequency or that it's real."]}, "run_times": {"this_property": ["Drawing of randomly displaced supercells: 1 s on 4 vCPUs (AMD EPYC).", "r²SCAN+rVV10 single point, 90 runs (spin-polarised): from 22 s (48 atoms, 6 k-points) to 6.0 min (80 atoms, 6 k-points) on 16 vCPUs (Intel Xeon), summing to 2.0 h.", "PBEsol+U single point, 2 runs (16 atoms, spin-polarised): 37 s (20 k-points) and 89 s (80 k-points) on 4 vCPUs (Intel Xeon).", "PBEsol+U relaxation (16 atoms, 20 k-points, spin-polarised, 6 steps): 34 s on 16 vCPUs (Intel Xeon).", "PBEsol+U single point with band energies, 3 runs (16 atoms, 80 k-points, spin-polarised): from 38 s (bands at 46 k-points) to 40 s (bands at 19 k-points) on 16 vCPUs (Intel Xeon), summing to 1.9 min.", "PBEsol+U DFPT permittivity and Born charges with their ground state (16 atoms, 45 k-points, further k-points of its own for the field's response, spin-polarised): 97 s on 16 vCPUs (Intel Xeon).", "phono3py and FourPhonon, phonon Boltzmann transport with three-phonon scattering and randomly sampled four-phonon processes, after a fit of force constants to given forces (16 atoms, 540 three-phonon q-points): 5.7 min on 16 vCPUs (AMD EPYC).", "Together these used 35 vCPU-hours."]}}